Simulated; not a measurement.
{"formula": "Rb3Na2UF9", "space_group": "P-3m1", "property": "relaxed structure and formation energy", "method": {"name": "r²SCAN+U (U = 1 eV on uranium)", "program": "dft", "known_error": "On oxides and halides of Ce and uranium in our tests, it missed measured formation enthalpies by 0.04 eV per atom on average."}, "notes": ["A learned potential took the relaxation's first steps, and DFT finished it. No distortion of lower symmetry was looked for, except any that an order of spins or orbitals brings, so the crystal may be unstable against one.", "The values with spin–orbit coupling rest on a further run, with no atom moved and the spins started along c. All the others leave it out.", "The hull is built from a list of measured and predicted phases of these elements, in the same method. Most of those were relaxed by a learned potential and then loosely by DFT, which in a few left the potential's cell as it was.", "The energies of the metals with a U, and of O₂, F₂ and Cl₂, each have a shift that is fitted to measured formation enthalpies.", "In our tests on fluorides of Cr and Co, the method favoured the metal's higher valence by about 0.2 eV per metal atom, which bears on the energy above the hull.", "A label such as Rb1 counts that element's sites, in the structure's order.", "The formation energy is relative to bcc Rb, bcc Na, uranium's fitted energy and F₂'s fitted energy.", "Our list of phases has no other structure of this formula, so none was compared.", "The moments on uranium are the spins alone, without the orbital moment, which opposes the spin and is usually as large or larger. The real moments on uranium, and their order, may be quite different, or they may vanish.", "Uranium has no stable isotope, so this crystal is radioactive.", "The formation energy isn't corrected for spin–orbit coupling.", "In our tests on UO₂, CeO₂ and CeF₃, the gap in r²SCAN+U was about 1 to 3 eV too narrow (against the measured gaps in Chen and Kaltsoyannis, J. Phys. Chem. C 126, 11426, 2022; Lukens et al., Chemical Science, 2023; and Itoh et al., Journal of Luminescence, 2009).", "With spin–orbit coupling a gap in r²SCAN+U is usually too narrow, so it needn't be nearer the real one than the gap without.", "r²SCAN+U can choose the wrong magnetic order, or give one to a crystal that really has none."], "caution": "Some of these results are doubtful; see the notes after them.", "values": {"formation_energy_eV_per_atom": -3.301, "energy_above_hull_meV_per_atom": 65, "band_gap_eV": 2.27, "gap_is_direct": false, "least_direct_gap_eV": 2.29, "density_g_per_cm3": 4.35, "volume_Å3_per_atom": 18.09, "magnetic_order": "ferromagnetic", "kind_of_order_is_decided_in_this_method": false, "net_moment_μB_per_formula_unit": 2.0, "band_gap_with_spin_orbit_eV": 1.92, "dimensions_of_bonding": 3, "is_polar": false, "nearest_neighbours_Å": {"U–F": 2.18, "Na–F": 2.2, "Rb–F": 2.69}, "neighbours": {"Rb1": "12 F (6 at 3.10 and 6 at 3.23 Å) [RbF₁₂ cuboctahedron]", "Rb2": "9 F (3 at 2.69 and 6 at 3.19 Å)", "Na": "6 F (3 at 2.20 and 3 at 2.35 Å) [NaF₆ octahedron, angles 86 to 92°]", "U": "6 F at 2.18 Å [UF₆ octahedron, angles 86 to 94°]", "F1": "2 Na at 2.20 Å (180° apart) and 4 Rb (2 at 2.69 and 2 at 3.10 Å)", "F2": "1 U at 2.18 Å, 1 Na at 2.35 Å and 3 Rb (2 at 3.19 and 1 at 3.23 Å)"}, "shortest_distances_of_other_pairs_Å": {"Rb–Na": 3.29}, "lowest_mixture_of_other_formulas": [{"formula": "Rb2UF6", "space_group": "Immm", "share_of_atoms": 0.4, "formation_energy_eV_per_atom": -3.647, "structure_is_by_analogy": true}, {"formula": "Rb5UF9", "space_group": "Cmc2_1", "share_of_atoms": 0.333, "formation_energy_eV_per_atom": -3.352, "structure_is_by_analogy": true}, {"formula": "NaF", "space_group": "Fm-3m", "share_of_atoms": 0.267, "formation_energy_eV_per_atom": -2.962, "structure_is_from": "the Materials Project"}], "energy_above_that_mixture_meV_per_atom": 65}, "structure": {"cell": {"a": 6.202, "c": 8.144}, "sites": [["Rb", "1a", 0, 0, 0], ["Rb", "2d", "1/3", "2/3", 0.2465], ["Na", "2d", "1/3", "2/3", 0.8421], ["U", "1b", 0, 0, 0.5], ["F", "3e", 0.5, 0, 0], ["F", "6i", 0.1604, 0.8396, 0.6644]], "relaxed_in": "r²SCAN+U (U = 1 eV on uranium)", "before_relaxation": {"source": "a calculated one from the Alexandria database", "space_group": "P-3m1", "cell": {"a": 6.345, "c": 8.238}, "sites": [["Rb", "1a", 0, 0, 0], ["Rb", "2d", "1/3", "2/3", 0.2458], ["Na", "2d", "1/3", "2/3", 0.8415], ["U", "1b", 0, 0, 0.5], ["F", "3e", 0.5, 0, 0], ["F", "6i", 0.1586, 0.8414, 0.66]]}}, "notes_on_the_results": {"notes": ["The lowest orders that were compared lie within 1 meV per magnetic atom of each other, so in this method the crystal would order only below about 10 K, if at all, unless other pairs of spins couple more strongly.", "Through its 6 F, Na shares corners with 3 Na (Na–F–Na 180°) and 3 U. Through its 6 F, U shares corners with 6 Na. That count leaves out Rb.", "The Rb₂UF₆ in the mixture lies 8 meV per atom below a measured form, which is in space group Cmcm (COD 4031244).", "The magnetic order is undecided, since the lowest states are too close to rank with confidence.", "Occupations of the f shells' natural orbitals, out of 1 for each spin, with U = 1 eV on uranium: U, majority 1.00 × 2, 0.12 × 2, 0.07, 0.04 × 2 and minority 0.09 × 2, 0.08, 0.04 × 2, 0.03, 0.00. These 5f orbitals are found without spin–orbit coupling, which would mix them, so the real states are combinations of them.", "The electrons with a U may settle in several states, and this is the lowest that a search found in this cell.", "The band gap is indirect, from Γ to M. Both edges of the gap belong to the majority spin. The least direct gap within one spin lies at M."]}, "run_times": {"relaxation_and_ground_state": ["The learned potential PET-OMat, first guess at the structure, which DFT may not use (15 atoms): 8 s on 4 vCPUs (AMD EPYC).", "r²SCAN+U single point, 9 runs: from 10 s (15 atoms, 36 k-points, light settings) to 73 s (15 atoms, 144 k-points, spin-polarised) on 4 vCPUs (Intel Xeon), summing to 4.9 min.", "r²SCAN+U single point, 3 runs (30 atoms, spin-polarised): from 13 s (24 k-points, light settings) to 78 s (72 k-points) on 16 vCPUs (Intel Xeon), summing to 1.9 min.", "r²SCAN+U search for the lowest filling of the orbitals, 2 runs (15 atoms, 18 k-points, spin-polarised, light settings): 16 to 25 s each on 4 vCPUs (Intel Xeon).", "r²SCAN+U relaxation (15 atoms, 36 k-points, spin-polarised, 8 steps): 40 s on 16 vCPUs (Intel Xeon).", "r²SCAN+U single point with band energies, 2 runs (15 atoms, 144 k-points, spin-polarised): 18 s (bands at 46 k-points) and 18 s (bands at 9 k-points) on 16 vCPUs (Intel Xeon).", "r²SCAN+U single point with band energies (15 atoms, 36 k-points, bands at 13 k-points, spin-polarised): 43 s on 4 vCPUs (Intel Xeon).", "r²SCAN+U+SOC single point with band energies, 2 runs (15 atoms, 36 k-points): 44 s (bands at 13 k-points) and 2.1 min (with a search for the band edges over many further k-points) on 16 vCPUs (Intel Xeon).", "Together these used 2.0 vCPU-hours."]}}